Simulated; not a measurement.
{"formula": "Sr3SnN", "space_group": "Cmmm", "property": "Mössbauer parameters", "of": {"nucleus": "119Sn"}, "method": {"name": "r²SCAN+rVV10", "program": "dft", "known_error": "In our tests its isomer shifts missed 27 measured ones by 0.12 mm/s on average, and its splittings were typically a quarter off, and too large for tin(II)."}, "notes": ["The parameters are for atoms at rest. Velocities are for the γ ray of 23.87 keV. The splitting has the sign of eQVzz, for the excited level's tabulated quadrupole moment Q of −132 mb (Stone, IAEA, INDC(NDS)-0833, 2021).", "The isomer shift is against CaSnO₃ or SnO₂, from the density at the nucleus by a straight line that is fitted to the measured shifts of 27 sites. How well it ranks similar crystals hasn't been tested.", "Spin–orbit coupling is left out, which can move the gradients at and beside Sn. In our tests it moved some heavy elements' by next to nothing, and Bi's in Bi₂Se₃ by over half."], "caution": "The crystal's structure or ground state is in some doubt; see the notes after the results.", "values": {"sites": {"Sn": {"isomer_shift_mm_per_s": 1.88, "quadrupole_splitting_mm_per_s": -2.1, "Vzz_1e21_V_per_m2": 24.5, "asymmetry": 0.44, "Vzz_axis": "along b (along its bonds to Sn and Sr)"}}}, "structure": {"cell": {"a": 7.376, "b": 14.279, "c": 5.304}, "sites": [["Sr", "4e", 0.25, 0.25, 0], ["Sr", "4g", 0.2451, 0, 0], ["Sr", "4j", 0, 0.1463, 0.5], ["Sn", "4j", 0, 0.3874, 0.5], ["N", "4i", 0, 0.1257, 0]], "relaxed_in": "r²SCAN+rVV10", "starting_structure": "a calculated one from the Alexandria database"}, "ground_state": {"method": "r²SCAN+rVV10", "program": "dft", "energy_above_hull_meV_per_atom": 14, "magnetic_order": "none"}, "notes_on_the_results": {"notes": ["By Löwdin's projections, Sn's valence shell holds 1.32 s and 3.08 p electrons, of which the p orbital along the axis of Vzz holds 0.79 electrons, and the two across it 1.14 each on average. These counts move charge from anions to cations, so they compare only between sites with like neighbours, and to about 0.03 electron. In our tests such counts followed large changes of a gradient, but not always those of about 10%. In a few test crystals an s electron was worth about +3.6 mm/s of shift, and a p electron −0.4.", "The remaining notes are on the crystal's structure and ground state.", "The ground state's bands, in r²SCAN+rVV10, touch or overlap only slightly, and that functional can close a real gap."]}, "run_times": {"this_property": ["r²SCAN+rVV10 single point with electric field gradients, 2 runs (10 atoms): 14 s (720 k-points) and 20 s (1,408 k-points) on 16 vCPUs (AMD EPYC).", "r²SCAN+rVV10 single point (10 atoms, 320 k-points): 15 s on 16 vCPUs (Intel Xeon).", "Together these used 13 vCPU-minutes."]}}